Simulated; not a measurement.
{"formula": "BaSc2Sb2O", "space_group": "P4/mmm", "property": "orbital make-up of the electronic states", "method": {"name": "r²SCAN+rVV10, with Löwdin's projections of the states", "program": "our DFT code", "known_error": "In our tests on 61 crystals, our DFT code and VASP agreed within 0.05 eV on a centre and 1 point on a share nine times in ten, but another choice of orbitals often changes a share by 10 to 60% of itself, and typically moves a centre by 0.1 eV, or by 0.3 for an early metal's d and 0.7 for a metal's p."}, "notes": ["Our DFT code projects the states on free atoms' orbitals, made orthogonal by Löwdin's method, and our own script averages over energy, so counts and shares are approximate.", "A shell's centre is the mean energy of the middle 80% of its filled states, over all its element's atoms, and its marks are the means around their 10% and 90% points. Its count includes its share of the bonds, so a formally empty shell has one too.", "What a shell has below the lowest energy that is counted, as in the 2s bands of N, O and F, is left out, so its count can be short.", "Energies are from the Fermi level, and states are counted down to −12 eV, or −17 for Ba 5p and Sb 5s. A shell may have gaps between its marks, so its centre is a mean and needn't be a level. Weight in a distant band can pull a mark far out, and the centre too.", "Densities of states are of both spins, and are converged to about 5%, except beside narrow peaks and in dips. Those at the Fermi level are averaged over about 0.1 eV, so beside a steep edge they take in its tail.", "The rest of the states lies in shells that aren't named, such as most elements' outer s, or in no orbital, as between the atoms. Most metals' empty p shells aren't projected on, so their neighbours' counts and shares take in part of that weight.", "The empty d shell of Ba is projected on for the shares, and not for the counts.", "The d shells of Ba and Sc are wide enough to take in part of the neighbours' states, so their weight in the filled states and at the Fermi level can be too high.", "These states are calculated without spin–orbit coupling, which would split Ba 5p and Sb 5p."], "values": {"filled_shells": {"Ba 5p": {"electrons_per_atom": 6.0, "centre_eV": -13.89, "lower_mark_eV": -14.1, "upper_mark_eV": -13.6}, "Sc 3d": {"electrons_per_atom": 1.6, "centre_eV": -2.89, "lower_mark_eV": -6.8, "upper_mark_eV": -0.8}, "Sb 5s": {"electrons_per_atom": 1.7, "centre_eV": -9.04, "lower_mark_eV": -9.6, "upper_mark_eV": -6.8}, "Sb 5p": {"electrons_per_atom": 4.2, "centre_eV": -2.1, "lower_mark_eV": -3.5, "upper_mark_eV": -0.9}, "O 2p": {"electrons_per_atom": 5.0, "centre_eV": -5.05, "lower_mark_eV": -5.9, "upper_mark_eV": -3.9}}, "states_at_the_fermi_level_per_eV_per_atom": 0.15, "mean_states_per_eV_per_atom_in_ranges_from_the_fermi_level": {"−1.5 to 0 eV": 0.36, "−0.3 to 0 eV": 0.16, "0 to 0.3 eV": 0.12, "0 to 1.5 eV": 0.41}, "shares_at_the_fermi_level_percent": {"Sc 3d": 52, "Sb 5p": 35, "Ba 5d": 8, "O 2p": 2, "Sb 5s": 1, "the rest": 2}, "states_at_the_fermi_level_per_eV_per_atom_of_its_element": {"Ba 5d": 0.068, "Sc 3d": 0.23, "Sb 5s": 0.004, "Sb 5p": 0.16, "O 2p": 0.021}}, "structure": {"cell": {"a": 4.361, "c": 7.816}, "sites": [["Ba", "1a", 0, 0, 0], ["Sc", "2e", 0, 0.5, 0.5], ["Sb", "2h", 0.5, 0.5, 0.2415], ["O", "1b", 0, 0, 0.5]], "relaxed_in": "r²SCAN+rVV10", "starting_structure": "a calculated one from the Alexandria database"}, "ground_state": {"method": "r²SCAN+rVV10", "program": "our DFT code", "energy_above_hull_meV_per_atom": 20, "magnetic_order": "none"}, "notes_on_the_results": {"notes": ["Within 1.5 eV of the Fermi level the density of states, per eV and atom and averaged over about 0.1 eV, is highest (0.81) at the lower end of that range. Within 1.5 eV of the Fermi level it is lowest (0.12) at +0.15 eV."]}, "run_times": {"this_property": ["Our DFT code, r²SCAN+rVV10 single point with density of states, 2 runs (6 atoms, 320 k-points, 2,025-point k-mesh for the density of states): 12 s each on 16 vCPUs (AMD EPYC).", "Of these, the runs added for the analysis of the shells (methods run: r²SCAN+rVV10) used 3.2 vCPU-minutes.", "Of these, the runs added for the analysis of the Fermi level (methods run: r²SCAN+rVV10) used 3.2 vCPU-minutes.", "A calculation may also rest on runs that weren't added for it."]}}